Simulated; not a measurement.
{"formula": "C16H12O5S", "space_group": "P-1", "property": "Bader charges", "method": {"name": "r²SCAN+rVV10, with Bader's analysis of the density", "program": "our DFT code", "known_error": "In our tests on over 100 crystals, our DFT code's and VASP's mean charges of an element differed by 0.01 e in the median, and by about 0.3 e at most, in perchlorates, where our DFT code's match a calculation with all the electrons."}, "notes": ["Sites are numbered by element in the order of the structure's list, and are given only where an element's atoms differ by 0.05 e or more.", "A Bader charge is not an oxidation state: in a salt it's usually smaller, and in an alloy it also counts how the atoms share the space.", "Our own script averages the atoms' charges, and gives any maximum of the density on a bond between two like atoms of a non-metal or metalloid to those atoms.", "The remaining notes are on the crystal's structure and ground state.", "In a crystal of molecules, the gap in r²SCAN+rVV10 was typically 35 to 45% narrower than by G₀W₀ in our tests."], "values": {"mean_charges_e": {"C": 0.15, "H": 0.09, "O": -1.23, "S": 2.7}, "charges_of_unlike_sites_e": {"C1": -0.02, "C2": -0.02, "C3": -0.04, "C4": -0.02, "C5": 0.0, "C6": -0.23, "C7": -0.03, "C8": 0.5, "C9": 0.07, "C10": 0.46, "C11": -0.19, "C12": 0.49, "C13": 0.02, "C14": 0.46, "C15": 0.93, "C16": 0.05, "H1": 0.05, "H2": 0.07, "H3": 0.07, "H4": 0.12, "H5": 0.06, "H6": 0.07, "H7": 0.11, "H8": 0.07, "H9": 0.09, "H10": 0.05, "H11": 0.13, "H12": 0.13, "O1": -1.14, "O2": -1.12, "O3": -1.39, "O4": -1.13, "O5": -1.38}, "mean_basin_volumes_Å3": {"C": 10.1, "H": 6.4, "O": 15.9, "S": 6.8}}, "structure": {"cell": {"a": 7.303, "b": 8.649, "c": 11.125, "alpha": 88.65, "beta": 72.21, "gamma": 80.06}, "sites": [["C", "2i", 0.025, 0.1551, 0.3681], ["C", "2i", 0.0472, 0.0203, 0.8145], ["C", "2i", 0.1277, 0.0361, 0.1568], ["C", "2i", 0.1479, 0.9041, 0.604], ["C", "2i", 0.15, 0.5909, 0.3121], ["C", "2i", 0.1605, 0.1253, 0.2486], ["C", "2i", 0.1852, 0.9892, 0.6958], ["C", "2i", 0.2123, 0.5233, 0.1824], ["C", "2i", 0.215, 0.5881, 0.8652], ["C", "2i", 0.2334, 0.5322, 0.9802], ["C", "2i", 0.307, 0.3785, 0.1302], ["C", "2i", 0.2967, 0.478, 0.7677], ["C", "2i", 0.3235, 0.3808, 0.9981], ["C", "2i", 0.3919, 0.3274, 0.7829], ["C", "2i", 0.3847, 0.343, 0.5848], ["C", "2i", 0.4086, 0.2723, 0.8963], ["H", "2i", 0.0164, 0.5508, 0.3687], ["H", "2i", 0.0561, 0.2232, 0.4377], ["H", "2i", 0.0765, 0.0889, 0.8847], ["H", "2i", 0.1476, 0.7067, 0.8534], ["H", "2i", 0.1222, 0.7188, 0.31], ["H", "2i", 0.2617, 0.5528, 0.3578], ["H", "2i", 0.2365, 0.0115, 0.0649], ["H", "2i", 0.2533, 0.883, 0.5107], ["H", "2i", 0.3228, 0.0306, 0.6758], ["H", "2i", 0.2629, 0.2903, 0.5761], ["H", "2i", 0.4825, 0.1553, 0.9057], ["H", "2i", 0.5079, 0.6494, 0.5065], ["O", "2i", 0.1674, 0.6178, 0.092], ["O", "2i", 0.3105, 0.4972, 0.6429], ["O", "2i", 0.3951, 0.2626, 0.3268], ["O", "2i", 0.4738, 0.2516, 0.667], ["O", "2i", 0.4711, 0.8888, 0.8789], ["S", "2i", 0.3711, 0.214, 0.21]], "relaxed_in": "r²SCAN+rVV10", "starting_structure": "a measured one from the Crystallography Open Database"}, "ground_state": {"method": "r²SCAN+rVV10", "program": "our DFT code", "energy_above_hull_meV_per_atom": 279, "magnetic_order": "none"}, "run_times": {"this_property": ["Our DFT code, r²SCAN+rVV10 single point with Bader charges (68 atoms, 60 k-points): 43 s on 16 vCPUs (AMD EPYC)."]}}